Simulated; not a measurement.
{"formula": "CdMoTeO6", "space_group": "P-42_1m", "property": "relaxed structure and ground state", "method": {"name": "PBE", "program": "dft", "in_general": "The crystal is relaxed with density functional theory in a plane-wave PAW code, using PBE, a GGA functional, with spin. DFT starts from a learned potential's guess (PET-MAD or PET-OMat) where that lies near the starting structure, and from the starting structure too where the guess goes far. A few collinear magnetic orders are tried wherever a moment survives, and the relaxation keeps the starting symmetry unless such an order lowers it. All this is at 0 K, for perfectly ordered crystals, without zero-point energy, spin–orbit coupling, a Hubbard U or long-range dispersion forces."}, "structure": {"cell": {"a": 5.346, "c": 9.468}, "sites": [["Cd", "2a", 0, 0, 0], ["Mo", "2c", 0, 0.5, 0.3102], ["Te", "2c", 0, 0.5, 0.7487], ["O", "4e", 0.1815, 0.6815, 0.4199], ["O", "4e", 0.2836, 0.7836, 0.7873], ["O", "4e", 0.3086, 0.8086, 0.1193]], "relaxed_in": "PBE", "starting_structure": "a measured one from the Crystallography Open Database", "before_relaxation": {"space_group": "P-42_1m", "cell": {"a": 5.286, "c": 9.066}, "sites": [["Cd", "2a", 0, 0, 0], ["Mo", "2c", 0, 0.5, 0.314], ["Te", "2c", 0, 0.5, 0.7424], ["O", "4e", 0.1803, 0.6803, 0.4299], ["O", "4e", 0.2821, 0.7821, 0.7872], ["O", "4e", 0.309, 0.809, 0.1231]]}}, "values": {"volume_Å3_per_atom": 15.03, "density_g_per_cm3": 5.3, "formation_energy_eV_per_atom": -1.501, "band_gap_eV": 3.21, "least_direct_gap_eV": 3.32, "magnetic_order": "none"}, "measured": ["Measured at an unlisted temperature: a = 5.286 Å and c = 9.066 Å (Zhao et al., Journal of Materials Chemistry C, 2013; COD 7233205). The relaxed volume is 6.8% larger. In the measured cell, the relaxed fractional coordinates put every atom within 0.10 Å of its measured place."], "notes_on_the_results": {"notes": ["Relaxed CdMoTeO₆: space group P-42_1m, 18 atoms in the primitive cell, 15.03 Å³ per atom, 5.30 g/cm³", "Neighbours: Cd has 8 O (4 at 2.25 and 4 at 2.77 Å). Mo has 4 O (2 at 1.72 and 2 at 1.88 Å) [MoO₄ tetrahedron, angles 106 to 121°]. Te has 4 O (2 at 1.91 and 2 at 2.17 Å, the nearest two 98° apart). O1 has 1 Mo at 1.72 Å. O2 has 1 Mo at 1.88 Å, 1 Te at 2.17 Å (Mo–O–Te 141°) and 2 Cd at 2.77 Å. O3 has 1 Te at 1.91 Å and 2 Cd at 2.25 Å. The shortest Cd–Cd distance is 3.78 Å and Cd–Mo 3.97 Å.", "The strongest bonds, judged by their lengths, form layers, and the shortest contact between those is O–O at 3.16 Å.", "Formation energy: −1.501 eV per atom, from hcp Cd (space group P6_3/mmc), bcc Mo (space group Im-3m), trigonal Te (space group P3_121) and O₂ molecules.", "Magnetism: no moments survive from a start with parallel spins.", "Band gap (PBE): 3.21 eV, indirect, from Γ to a point near k = (0.46, 0, 0.48). The least direct gap is 3.32 eV, at a point near k = (0.45, 0.06, 0.5). Here k is in the reciprocal axes of the conventional cell."]}, "run_times": {"this_calculation": ["PBE single point (18 atoms, 36 k-points, spin-polarised): 13 s on 4 vCPUs (AMD EPYC).", "PBE relaxation (18 atoms, 36 k-points, 10 steps): 29 s on 4 vCPUs (AMD EPYC).", "PBE relaxation (18 atoms, 150 k-points, 2 steps): 7 s on 16 vCPUs (AMD EPYC).", "PBE single point with band energies, 4 runs (18 atoms, 36 k-points): from 9 s (bands at 18 k-points) to 17 s (bands at 44 k-points) on 4 vCPUs (AMD EPYC), summing to 48 s.", "Together these used 7.9 vCPU-minutes."]}}